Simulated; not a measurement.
{"formula": "Na3MoF7", "space_group": "Cm", "property": "relaxed structure and formation energy", "method": {"name": "r²SCAN+U (U = 2.7 eV on Mo)", "program": "dft", "known_error": "On oxides and halides with a U in our tests, it missed measured formation enthalpies by 0.03 eV per atom and volumes by 1% on average. Its competing phases and elements may have used any of our builds. Put on one zero, their energies agreed within 0.13 meV per atom in nine of ten, but about one magnetic run in fifty ended in another state."}, "notes": ["A learned potential took the relaxation's first steps, and DFT finished it. No distortion of lower symmetry was looked for, except any that an order of spins or orbitals brings, so the crystal may be unstable against one.", "The hull is built from a list of measured and predicted phases of these elements, in the same method. Most of those were relaxed by a learned potential and then loosely by DFT, which in a few left the potential's cell as it was.", "The energies of the metals with a U, and of O₂, F₂ and Cl₂, each have a shift that is fitted to measured formation enthalpies.", "In our tests on fluorides of Cr and Co, the method favoured the metal's higher valence by about 0.2 eV per metal atom, which bears on the energy above the hull.", "A label such as Na1 counts that element's sites, in the structure's order.", "The formation energy is relative to bcc Na, Mo's fitted energy and F₂'s fitted energy.", "Our list of phases has no other structure of this formula, so none was compared.", "The gap in r²SCAN+U may be too narrow, but a U on Mo or W can also open a gap in a crystal that is really a metal.", "r²SCAN+U can choose the wrong magnetic order, or give one to a crystal that really has none."], "caution": "Some of these results are doubtful; see the notes after them.", "structure": {"cell": {"a": 7.458, "b": 7.805, "c": 6.036, "beta": 123.75}, "sites": [["Na", "2a", 0, 0, 0], ["Na", "4b", 0.0286, 0.2718, 0.5701], ["Mo", "2a", 0.4777, 0, 0.0345], ["F", "2a", 0.1522, 0, 0.7593], ["F", "2a", 0.3571, 0, 0.2683], ["F", "2a", 0.6567, 0, 0.877], ["F", "4b", 0.1805, 0.3347, 0.3142], ["F", "4b", 0.3985, 0.2299, 0.8438]], "relaxed_in": "r²SCAN+U (U = 2.7 eV on Mo)", "before_relaxation": {"source": "a calculated one from the Alexandria database", "space_group": "Cm", "cell": {"a": 7.616, "b": 7.958, "c": 6.191, "beta": 123.96}, "sites": [["Na", "2a", 0, 0, 0], ["Na", "4b", 0.0282, 0.2714, 0.5737], ["Mo", "2a", 0.4793, 0, 0.0391], ["F", "2a", 0.1524, 0, 0.7625], ["F", "2a", 0.3572, 0, 0.2687], ["F", "2a", 0.6577, 0, 0.8828], ["F", "4b", 0.1806, 0.334, 0.3185], ["F", "4b", 0.3984, 0.2295, 0.8471]]}}, "values": {"formation_energy_eV_per_atom": -2.949, "energy_above_hull_meV_per_atom": 1, "band_gap_eV": 3.51, "gap_is_direct": false, "least_direct_gap_eV": 3.52, "density_g_per_cm3": 3.39, "volume_Å3_per_atom": 13.28, "magnetic_order": "ferromagnetic", "kind_of_order_is_decided_in_this_method": false, "net_moment_μB_per_formula_unit": 2.0, "dimensions_of_bonding": 3, "is_polar": true, "nearest_neighbours_Å": {"Mo–F": 1.99, "Na–F": 2.22}, "neighbours": {"Na1": "5 F at 2.22 to 2.29 Å [2 more F at 3.07 Å]", "Na2": "7 F at 2.32 to 2.42 Å", "Mo": "7 F at 1.99 to 2.05 Å", "F1, F2, F3 and F5": "1 Mo at 2.02 to 2.05 Å and 3 Na at 2.22 to 2.36 Å", "F4": "1 Mo at 1.99 Å and 2 Na at 2.32 and 2.42 Å"}, "shortest_distances_of_other_pairs_Å": {"Na–Na": 3.45, "Na–Mo": 3.45}, "lowest_mixture_of_other_formulas": [{"formula": "Na5Mo2F13", "space_group": "C2/m", "share_of_atoms": 0.909, "formation_energy_eV_per_atom": -2.95, "structure_is_from": "OQMD"}, {"formula": "NaF", "space_group": "Fm-3m", "share_of_atoms": 0.091, "formation_energy_eV_per_atom": -2.962, "structure_is_from": "the Materials Project"}], "energy_above_that_mixture_meV_per_atom": 1}, "notes_on_the_results": {"notes": ["The lowest orders that were compared lie within 1 meV per magnetic atom of each other, so in this method the crystal would order only below about 10 K, if at all, unless other pairs of spins couple more strongly.", "Through its 5 F, Na1 shares edges with 4 Na and 1 Mo, and corners with 2 Na (Na–F–Na 119°) and 3 Mo. Through its 7 F, Na2 shares edges with 5 Na and 3 Mo, and corners with 2 Na and 1 Mo. Through its 7 F, Mo shares edges with 7 Na, and corners with 5 Na.", "The relaxed crystal is itself among the listed phases, one from Alexandria.", "The magnetic order is undecided, since the lowest states are too close to rank with confidence.", "The gap depends on the order: in r²SCAN+U and on the same k-points, another state, with opposed spins and no net moment, has a gap that is 0.07 eV wider.", "Occupations of the d shells' natural orbitals, out of 1 for each spin, with U = 2.7 eV on Mo: Mo, majority 0.98 × 2, 0.28, 0.27, 0.26 and minority 0.25 × 2, 0.22, 0.13 × 2.", "The electrons with a U may settle in several states, and this is the lowest that a search found in this cell.", "The band gap is indirect, from a point near k = (0, 0.71, 0.5) to the zone-boundary point k = (1, 0, −0.5). At their nearest, the two edges' k-points lie 0.23 Å⁻¹ apart. Both edges of the gap belong to the majority spin. The least direct gap within one spin lies at a point near k = (1, 0.1, −0.5). Here k is in the reciprocal axes of the conventional cell."]}, "run_times": {"relaxation_and_ground_state": ["The learned potential PET-MAD, first guess at the structure, which DFT may not use (11 atoms): 14 s on 4 vCPUs (Intel Xeon).", "r²SCAN+U single point, 12 runs: from 5 s (11 atoms, 45 k-points, light settings) to 19 s (11 atoms, 75 k-points, spin-polarised) on 4 vCPUs (Intel Xeon), summing to 2.6 min.", "r²SCAN+U single point, 4 runs (spin-polarised): from 6 s (22 atoms, 24 k-points, light settings) to 27 s (11 atoms, 294 k-points) on 16 vCPUs, summing to 57 s.", "r²SCAN+U search for the lowest filling of the orbitals, 2 runs (11 atoms, 16 k-points, spin-polarised, light settings): 10 to 19 s each on 4 vCPUs (Intel Xeon).", "r²SCAN+U relaxation (11 atoms, 75 k-points, spin-polarised, 6 steps): 45 s on 16 vCPUs (Intel Xeon).", "r²SCAN+U single point with band energies, 3 runs (11 atoms, 294 k-points, spin-polarised): from 12 s (bands at 14 k-points) to 39 s (bands at 146 k-points) on 16 vCPUs, summing to 65 s.", "Together these used 58 vCPU-minutes."]}}